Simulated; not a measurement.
{"formula": "Rb3TeBr", "space_group": "Pnma", "property": "Bader charges", "method": {"name": "r²SCAN+rVV10, with Bader's analysis of the density", "program": "our DFT code", "known_error": "In our tests on over 100 crystals, our DFT code's and VASP's mean charges of an element differed by 0.01 e in the median, and by about 0.3 e at most, in perchlorates, where our DFT code's match a calculation with all the electrons."}, "notes": ["A Bader charge is not an oxidation state: in a salt it's usually smaller, and in an alloy it also counts how the atoms share the space.", "Our own script averages the atoms' charges, and gives any maximum of the density on a bond between two like atoms of a non-metal or metalloid to those atoms.", "The values leave out spin–orbit coupling.", "The remaining notes are on the crystal's structure and ground state.", "The gap in r²SCAN+rVV10 is typically 20 to 30% too narrow, by our tests.", "With spin–orbit coupling a gap in r²SCAN+rVV10 is usually too narrow, so it needn't be nearer the real one than the gap without."], "structure": {"cell": {"a": 8.612, "b": 5.627, "c": 17.061}, "sites": [["Rb", "4c", 0.0225, 0.25, 0.135], ["Rb", "4c", 0.1765, 0.25, 0.5205], ["Rb", "4c", 0.3206, 0.25, 0.7735], ["Te", "4c", 0.4312, 0.25, 0.1588], ["Br", "4c", 0.1064, 0.25, 0.9355]], "relaxed_in": "r²SCAN+rVV10", "starting_structure": "a calculated one from the Alexandria database"}, "values": {"mean_charges_e": {"Rb": 0.78, "Te": -1.51, "Br": -0.84}, "mean_basin_volumes_Å3": {"Rb": 31.2, "Te": 68.3, "Br": 44.8}}, "ground_state": {"method": "r²SCAN+rVV10", "program": "our DFT code", "energy_above_hull_meV_per_atom": 27, "magnetic_order": "none"}, "run_times": {"this_property": ["Our DFT code, r²SCAN+rVV10 single point with Bader charges (20 atoms, 60 k-points): 11 s on 16 vCPUs (AMD EPYC)."]}}